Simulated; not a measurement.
{"property": "hyperfine couplings of a paramagnetic defect, as ESR and ENDOR would see them", "host": "α-Al₂O₃", "formula": "Al2O3", "defect": "C on a site of O next to Ga on a site of Al", "symbol": "C_O–Ga_Al", "charge": -1, "spin_S": "1/2", "method": "Every coupling is calculated by DFT, and not measured, in the plane-wave PAW program VASP 6.6.1 (a patched build), with the tensors as in Szász, Hornos, Marsman and Gali (Phys. Rev. B 88, 075202). Each is under its method's name: the screened hybrid HSE06; DD-PBE0, an unscreened hybrid with a share of 1/ε∞ = 0.322 of exact exchange (with ε∞ from r²SCAN in our DFT code); the meta-GGA r²SCAN; or the GGA PBEsol. With less exact exchange a trapped carrier tends to spread further. The cell has 190 sites, on r²SCAN's lattice from our DFT code, with the Γ point alone, a cutoff of 405 eV and the PAW files Al_GW, C, Ga_d_GW and O. The starting structure and the spin came from an earlier search over sites, shapes and spins, in r²SCAN and HSE06 in our DFT code. HSE06 relaxed it at that spin, aiming at forces under 0.05 eV/Å. Each method was then made self-consistent at that one structure and spin, from HSE06's orbitals. The contact term includes VASP's perturbative term for the core's polarisation at C and O, which VASP finds with a GGA's potential in every method. It leaves out the frozen core's polarisation at Al and Ga. The calculation is scalar-relativistic, with no spin–orbit coupling, and so has no g shift and no orbital term. It has no vibrations either. Nuclear spins, moments and abundances are from EasySpin's table, after Stone (IAEA INDC(NDS)-0658 and 0650).", "lab_check": "For nuclei other than transition-metal guests' own, the method passed its check against 73 measured couplings of 45 centres: HSE06's median error in a coupling's size was 7%, with 65 within 30%. DD-PBE0's was 7%, r²SCAN's 10% and PBEsol's 19%. HSE06's median error in 16 measured quadrupole couplings' sizes was 8%, and 58 of 71 centres had the point group of their source's model. Signs weren't checked, and many of the measured values were read from abstracts or from others' tables. Another 8 measured centres have no finished calculation.", "known_error": "In tests in HSE06 on a few centres, the largest coupling of the atom with the most spin changed by up to 7% in a cell twice as large (5 centres, in SiC, AlN, Si₃N₄ and HfO₂), by up to 3% with a higher cutoff and finer grids (9 centres), and by under 1% when relaxed further (10). In the first two of those tests, weaker couplings changed by up to 11% and 6%. All of those were at the Γ point. For five more centres in smaller cells of InGaZnO₄, In₂O₃ and ZnO, three of them at a mean-value point, the higher cutoff and finer grids changed none by over 4%. In narrower gaps the spin reaches further, and the errors are larger: for Se⁺ in Si, in PBEsol, 512 sites on a mesh changed the nearest Si's coupling by about 20%, and a weaker one by over a factor of two. Each PAW file was tested on a few small radicals or free ions, against all-electron X2C in PySCF in the same functional, with the coupling's operator by our own code. Each isotope below has VASP's error in a for the worst test with s-like spin, and for the worst with pure p or d spin, whose a comes from polarisation alone, where there was such a test. Those errors are percentages of the all-electron HSE06 value, and a positive one lies on the side away from zero. With p or d spin, much of r²SCAN's and PBEsol's difference from HSE06 in a is this error in the core's treatment, so b and the atoms' spins compare the functionals more fairly. The field gradients weren't tested in that way. Quadrupole couplings of B, Zn, Ga, Ge and In may be somewhat off. Searching 61 defects again, with three times the random moves, found a lower state at 7 of their 183 stable charges (4%).", "definitions": "Couplings are for H = S·A·I, with the state's whole spin S, and include the sign of the isotope's magnetic moment. The isotropic part a is the contact term. The axial part b is half of the dipolar principal value of largest size, so an axial tensor has a + 2b along its axis and a − b across it. At g = 2, 28.0 MHz splits a line by 1 mT. Vzz is the electric field gradient's principal value of largest size, and η is |Vxx − Vyy|/|Vzz|. In the methods other than HSE06, b and Vzz are from the principal values whose axes lie nearest to HSE06's. An atom's spin is the net spin, in electrons, of all the space that is nearer to it than to any other atom, so a vacancy's is shared among its neighbours. The parts by angular momentum are those within its PAW sphere, which misses much of a diffuse orbital and can take in some of a neighbour's. Places are in Å from the defect's middle. They and the axes are in the Cartesian frame of the primitive cell below. A small v is a vacancy.", "notes": ["The quadrupole coupling of Al may be somewhat too small, through its PAW file."], "structure_in_HSE06": {"in_words": "One Ga lies on a 6-fold site of Al, with 1 C at 1.86 Å and 5 O at 1.92 to 2.20 Å. One C lies on a 4-fold site of O, with 1 Ga at 1.86 Å and 3 Al at 1.89 to 1.98 Å. Those two atoms are 1.86 Å apart.", "atoms_as_element_x_y_z_spin": ["Ga 0.37 -0.76 -0.37 0.02", "C -0.37 0.76 0.37 0.73", "Al -2.04 0.61 1.25 0.01", "O -0.59 -2.24 0.39 0.00", "O 2.16 -0.87 0.39 0.01", "Al 0.32 2.06 1.68 0.04", "Al 0.47 1.97 -0.94 0.03", "O 1.15 -2.01 -1.81 0.00", "O -1.11 -0.80 -1.88 0.01", "O 1.18 0.57 -1.92 0.00"]}, "spin_on_all_atoms_by_element": {"HSE06": {"Al": 0.09, "C": 0.73, "Ga": 0.02, "O": 0.16}, "DD-PBE0": {"Al": 0.09, "C": 0.74, "Ga": 0.02, "O": 0.16}, "r²SCAN": {"Al": 0.08, "C": 0.74, "Ga": 0.01, "O": 0.17}, "PBEsol": {"Al": 0.09, "C": 0.7, "Ga": 0.02, "O": 0.19}}, "isotopes": {"¹³C": {"I": "1/2", "γ/2π_MHz/T": 10.708, "natural_abundance_percent": 1.07, "tests_on_radicals": {"with s-like spin": {"all_electron_a_in_HSE06_MHz": 288, "VASP's_error_percent": {"HSE06": 1, "r²SCAN": 9, "PBEsol": 5}}, "with pure p spin": {"all_electron_a_in_HSE06_MHz": 83.2, "VASP's_error_percent": {"HSE06": 5, "r²SCAN": 40, "PBEsol": 19}}, "VASP's_error_in_b_in_HSE06_percent": 3}}, "⁶⁹Ga": {"I": "3/2", "γ/2π_MHz/T": 10.248, "Q_barn": 0.171, "natural_abundance_percent": 60.108, "tests_on_radicals": {"with s-like spin": {"all_electron_a_in_HSE06_MHz": 1783, "VASP's_error_percent": {"HSE06": -1, "r²SCAN": -3, "PBEsol": 0}}, "with pure p spin": {"all_electron_a_in_HSE06_MHz": -310, "VASP's_error_percent": {"HSE06": 22, "r²SCAN": 31, "PBEsol": 5}}, "VASP's_error_in_b_in_HSE06_percent": -2}}, "²⁷Al": {"I": "5/2", "γ/2π_MHz/T": 11.103, "Q_barn": 0.1466, "natural_abundance_percent": 100.0, "tests_on_radicals": {"with s-like spin": {"all_electron_a_in_HSE06_MHz": 640, "VASP's_error_percent": {"HSE06": -1, "r²SCAN": -5, "PBEsol": 0}}, "with pure p spin": {"all_electron_a_in_HSE06_MHz": -118, "VASP's_error_percent": {"HSE06": 4, "r²SCAN": 11, "PBEsol": -4}}, "VASP's_error_in_b_in_HSE06_percent": 0}}, "¹⁷O": {"I": "5/2", "γ/2π_MHz/T": -5.774, "Q_barn": -0.0256, "natural_abundance_percent": 0.038, "tests_on_radicals": {"with s-like spin": {"all_electron_a_in_HSE06_MHz": -275, "VASP's_error_percent": {"HSE06": 3, "r²SCAN": 15, "PBEsol": 6}}, "with pure p spin": {"all_electron_a_in_HSE06_MHz": -58.8, "VASP's_error_percent": {"HSE06": 5, "r²SCAN": 69, "PBEsol": 19}}, "VASP's_error_in_b_in_HSE06_percent": 2}}}, "about_the_shells": "No symmetry was imposed on the runs. The approximate point group has those of the crystal's operations that keep the nearby atoms within 0.07 Å (0.2 Å in a flexible network, if its bonds match), and the main spins and their couplings within 15%, in HSE06 or on a mesh if one was run. Spins and tensors are averaged over it, since the supercell and its k-point often have less symmetry than the defect. Where they split like nuclei by more than that, the group found is too low. A shell is the nuclei of one element that lie about as far from the defect's middle and whose principal values match within about 5% of the largest, by symmetry or by chance. Its values are their mean, and its place, neighbours and axis are those of one of them. Only the defect's own atoms, those with the most spin and the most strongly coupled are given, and none that lies nearly as close to the defect's image in the next cell. The values are for one frozen structure, whose spin can be gathered on fewer atoms than ESR finds. A real centre that hops or tunnels between like distortions shows their average, and one on another of the host's sites may differ.", "approximate_point_group": "C1", "shells": [{"nucleus": "¹³C", "count": 1, "role": "the defect's own and the one with the most spin in HSE06", "place_Å": "-0.37 0.76 0.37", "neighbours": "1 Ga at 1.86 Å and 3 Al at 1.89 to 1.98 Å", "spin_on_each_atom": {"HSE06": 0.734, "DD-PBE0": 0.741, "r²SCAN": 0.739, "PBEsol": 0.7}, "spin_in_its_sphere_in_HSE06": {"s": 0.018, "p": 0.367}, "isotropic_a_MHz": {"HSE06": 38.6, "DD-PBE0": 39.6, "r²SCAN": 92.6, "PBEsol": 38.5}, "core's_part_of_a_in_HSE06_MHz": -73.2, "axial_b_MHz": {"HSE06": 65.7, "DD-PBE0": 65.9, "r²SCAN": 67.2, "PBEsol": 62.4}, "principal_values_in_HSE06_MHz": [170, -27.3, -26.9], "axis_of_b_in_HSE06": "0.60 -0.26 0.76"}, {"nucleus": "⁶⁹Ga", "count": 1, "role": "the defect's own", "place_Å": "0.37 -0.76 -0.37", "from_the_nearest_atom_with_the_most_spin_Å": 1.86, "neighbours": "1 C at 1.86 Å and 5 O at 1.92 to 2.20 Å", "spin_on_each_atom": {"HSE06": 0.016, "DD-PBE0": 0.016, "r²SCAN": 0.013, "PBEsol": 0.016}, "spin_in_its_sphere_in_HSE06": {"s": -0.005, "p": 0.002, "d": 0.012}, "isotropic_a_MHz": {"HSE06": -102, "DD-PBE0": -105, "r²SCAN": -116, "PBEsol": -105}, "axial_b_MHz": {"HSE06": 9.61, "DD-PBE0": 9.79, "r²SCAN": 9.54, "PBEsol": 8.87}, "principal_values_in_HSE06_MHz": [-113, -111, -83.2], "axis_of_b_in_HSE06": "0.11 0.40 0.91", "quadrupole_coupling_eQVzz/h_MHz": {"HSE06": -58.8, "DD-PBE0": -59.9, "r²SCAN": -57.4, "PBEsol": -54.7}, "η_in_HSE06": 0.36}, {"nucleus": "²⁷Al", "count": 1, "place_Å": "0.32 2.06 1.68", "from_the_nearest_atom_with_the_most_spin_Å": 1.97, "neighbours": "5 O at 1.87 to 2.08 Å and 1 C at 1.97 Å", "spin_on_each_atom": {"HSE06": 0.04, "DD-PBE0": 0.04, "r²SCAN": 0.037, "PBEsol": 0.039}, "spin_in_its_sphere_in_HSE06": {"s": 0.009, "p": 0.014, "d": 0.008}, "isotropic_a_MHz": {"HSE06": 79.5, "DD-PBE0": 80.0, "r²SCAN": 74.7, "PBEsol": 80.2}, "axial_b_MHz": {"HSE06": 8.08, "DD-PBE0": 8.17, "r²SCAN": 7.82, "PBEsol": 7.65}, "principal_values_in_HSE06_MHz": [95.7, 71.6, 71.3], "axis_of_b_in_HSE06": "0.22 0.81 0.55", "quadrupole_coupling_eQVzz/h_MHz": {"HSE06": -10.3, "DD-PBE0": -10.4, "r²SCAN": -9.99, "PBEsol": -9.93}, "η_in_HSE06": 0.13}, {"nucleus": "²⁷Al", "count": 1, "place_Å": "0.47 1.97 -0.94", "from_the_nearest_atom_with_the_most_spin_Å": 1.98, "neighbours": "5 O at 1.85 to 2.10 Å and 1 C at 1.98 Å", "spin_on_each_atom": {"HSE06": 0.027, "DD-PBE0": 0.027, "r²SCAN": 0.024, "PBEsol": 0.026}, "spin_in_its_sphere_in_HSE06": {"s": 0.005, "p": 0.008, "d": 0.006}, "isotropic_a_MHz": {"HSE06": 44.5, "DD-PBE0": 45.0, "r²SCAN": 39.2, "PBEsol": 43.7}, "axial_b_MHz": {"HSE06": 5.85, "DD-PBE0": 5.94, "r²SCAN": 5.56, "PBEsol": 5.45}, "principal_values_in_HSE06_MHz": [56.2, 38.9, 38.5], "axis_of_b_in_HSE06": "0.63 0.59 -0.50", "quadrupole_coupling_eQVzz/h_MHz": {"HSE06": -11.1, "DD-PBE0": -11.2, "r²SCAN": -10.9, "PBEsol": -10.8}, "η_in_HSE06": 0.05}, {"nucleus": "¹⁷O", "count": 2, "place_Å": "-1.24 2.13 -1.79", "from_the_nearest_atom_with_the_most_spin_Å": 2.7, "neighbours": "4 Al at 1.86 to 1.96 Å", "spin_on_each_atom": {"HSE06": 0.041, "DD-PBE0": 0.04, "r²SCAN": 0.042, "PBEsol": 0.046}, "spin_in_its_sphere_in_HSE06": {"s": 0.004, "p": 0.028}, "isotropic_a_MHz": {"HSE06": -30.5, "DD-PBE0": -31.2, "r²SCAN": -32.6, "PBEsol": -28.3}, "core's_part_of_a_in_HSE06_MHz": 4.31, "axial_b_MHz": {"HSE06": -5.97, "DD-PBE0": -5.88, "r²SCAN": -6.38, "PBEsol": -6.58}, "principal_values_in_HSE06_MHz": [-42.5, -24.6, -24.5], "axis_of_b_in_HSE06": "0.28 -0.57 0.78", "quadrupole_coupling_eQVzz/h_MHz": {"HSE06": 2.33, "DD-PBE0": 2.33, "r²SCAN": 2.23, "PBEsol": 2.18}, "η_in_HSE06": 0.45}, {"nucleus": "²⁷Al", "count": 1, "place_Å": "-2.04 0.61 1.25", "from_the_nearest_atom_with_the_most_spin_Å": 1.89, "neighbours": "5 O at 1.88 to 2.05 Å and 1 C at 1.89 Å", "spin_on_each_atom": {"HSE06": 0.014, "DD-PBE0": 0.014, "r²SCAN": 0.011, "PBEsol": 0.015}, "spin_in_its_sphere_in_HSE06": {"s": -0.002, "d": 0.005}, "isotropic_a_MHz": {"HSE06": -19.9, "DD-PBE0": -20.6, "r²SCAN": -25.2, "PBEsol": -17.7}, "axial_b_MHz": {"HSE06": 3.0, "DD-PBE0": 3.06, "r²SCAN": 2.78, "PBEsol": 2.72}, "principal_values_in_HSE06_MHz": [-23.2, -22.6, -13.9], "axis_of_b_in_HSE06": "-0.42 -0.20 0.89", "quadrupole_coupling_eQVzz/h_MHz": {"HSE06": -15.6, "DD-PBE0": -15.7, "r²SCAN": -15.3, "PBEsol": -14.9}, "η_in_HSE06": 0.18}, {"nucleus": "¹⁷O", "count": 1, "place_Å": "2.16 -0.87 0.39", "from_the_nearest_atom_with_the_most_spin_Å": 3.01, "neighbours": "3 Al at 1.85 to 1.93 Å and 1 Ga at 1.94 Å", "spin_on_each_atom": {"HSE06": 0.014, "DD-PBE0": 0.014, "r²SCAN": 0.015, "PBEsol": 0.017}, "spin_in_its_sphere_in_HSE06": {"s": 0.001, "p": 0.011}, "isotropic_a_MHz": {"HSE06": -9.12, "DD-PBE0": -9.31, "r²SCAN": -9.51, "PBEsol": -8.25}, "core's_part_of_a_in_HSE06_MHz": 1.84, "axial_b_MHz": {"HSE06": -2.59, "DD-PBE0": -2.54, "r²SCAN": -2.77, "PBEsol": -2.83}, "principal_values_in_HSE06_MHz": [-14.3, -6.57, -6.49], "axis_of_b_in_HSE06": "0.94 -0.35 0.00", "quadrupole_coupling_eQVzz/h_MHz": {"HSE06": 2.32, "DD-PBE0": 2.31, "r²SCAN": 2.22, "PBEsol": 2.22}, "η_in_HSE06": 0.77}, {"nucleus": "¹⁷O", "count": 1, "place_Å": "-2.94 2.03 0.40", "from_the_nearest_atom_with_the_most_spin_Å": 2.87, "neighbours": "4 Al at 1.86 to 1.94 Å", "spin_on_each_atom": {"HSE06": 0.015, "DD-PBE0": 0.015, "r²SCAN": 0.016, "PBEsol": 0.017}, "spin_in_its_sphere_in_HSE06": {"s": 0.001, "p": 0.01}, "isotropic_a_MHz": {"HSE06": -9.07, "DD-PBE0": -9.28, "r²SCAN": -9.72, "PBEsol": -8.07}, "core's_part_of_a_in_HSE06_MHz": 1.69, "axial_b_MHz": {"HSE06": -2.51, "DD-PBE0": -2.46, "r²SCAN": -2.72, "PBEsol": -2.74}, "principal_values_in_HSE06_MHz": [-14.1, -6.57, -6.54], "axis_of_b_in_HSE06": "0.84 -0.53 -0.12", "quadrupole_coupling_eQVzz/h_MHz": {"HSE06": 2.24, "DD-PBE0": 2.24, "r²SCAN": 2.14, "PBEsol": 2.1}, "η_in_HSE06": 0.72}], "agreement_between_methods": {"about": "Each is against HSE06. The overlap is 1 − Σ|s − s′|/Σ(|s| + |s′|) over all atoms, and is 1 where their spins are the same. The counts and the mean are over the shells above that have a principal value of 5 MHz or more in HSE06, and the mean is of the changes' sizes, in the principal value whose axis lies nearest to that of HSE06's largest.", "DD-PBE0": {"overlap_of_the_atoms'_spins": 0.99, "shells_with_the_same_sign_of_a": "8 of 8", "same_strongest_shell": true, "mean_change_in_the_largest_principal_value_percent": 1}, "r²SCAN": {"overlap_of_the_atoms'_spins": 0.99, "shells_with_the_same_sign_of_a": "8 of 8", "same_strongest_shell": true, "mean_change_in_the_largest_principal_value_percent": 13}, "PBEsol": {"overlap_of_the_atoms'_spins": 0.96, "shells_with_the_same_sign_of_a": "8 of 8", "same_strongest_shell": true, "mean_change_in_the_largest_principal_value_percent": 4}}, "host_crystal": {"space_group": "R-3c", "primitive_cell_Å": ["-4.7596 0.0000 0.0000", "2.3798 -4.1219 0.0000", "-2.3798 1.3740 4.3321"], "supercell_matrix": [[-2, -3, -1], [0, 2, -1], [3, 0, -1]], "nearest_image_Å": 12.7}, "run_times": ["a rough start in PBEsol or PBEsol+U, an HSE06 relaxation, and the couplings in HSE06 and then in the three other methods, in VASP (190 atoms): 6,013 s on 16 vCPUs (AMD EPYC)."]}